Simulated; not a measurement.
{"material": "amorphous Sr₀.₈Zr₀.₂O₁.₂ on GaN", "family": "amorphous insulators on GaN and silicon carbide", "design": {"channel": "GaN", "host": "Sr", "guest": "Zr", "share": 0.2, "nitrogen": 0}, "what": "one cell of amorphous Sr₀.₈Zr₀.₂O₁.₂", "formula": "Sr36Zr9O54", "method": "Quenched from the melt with the learned potential PET-MAD, which also gave the vibrations, and relaxed with its cell in r²SCAN (our DFT code). The gap with vibrations is from one snapshot, so its difference from the gap at rest is noisy. A gap is at Γ. It passes over one filled level for every 20 anions, and up to as many empty ones that are spread over fewer than ten atoms. The optical permittivity is from r²SCAN in VASP.", "check_against_measurements": {"summary": "Barriers for holes were compared with 18 photoemission values from three groups, mostly of simple oxides on GaN. A change of insulator within one group's values was 0.63 eV off, against 1.03 eV for predicting no change, but among the metal oxides alone it was hardly better than predicting no change. Barriers for electrons failed the same check (1.6 eV off, no better than no change), and oxynitrides, the interface's own dipole and the other properties are unchecked.", "properties": {"barrier for holes": {"bar": "missed, with an error in a change of 0.63 eV, where 0.5 was allowed and predicting no change gives 1.03", "least_change_taken_as_resolved": "0.65 eV"}}, "failed": {"barrier for electrons": "an error in a change of 1.63 eV, against a bar of 0.50 and 1.60 for predicting no change"}}, "known_limit": "Against 12 measured cases on GaN and SiC, ten of this method's conduction edges were within about 0.8 eV, as often high as low. MgO's was about 3 eV too low, and that of an oxide of Al and Ti 1.5 eV too high. So a change in the barrier for electrons between insulators was no better than predicting none.", "caveats": ["By our own rule, a cell is partly crystallised if its cations' strongest Bragg peak is over half a perfect crystal's. Glassy ones have 0.15 to 0.4 of it, and some lie between.", "The hybrid's gaps of these glasses can miss those of real films by about 2 eV either way. Silica's is 9.9 eV against a measured 8.9 (Afanas'ev and Stesmans, 2000), and MgO's barriers on GaN are 2.3 eV for holes and 0.1 for electrons, against a measured 1.2 and 2.8 (Supardan and colleagues, 2019)."], "quench_ps": 13.8, "partly_crystallised": false, "gap_ev": {"r2scan": 2.663, "hse06": 3.609, "dielectric_dependent_pbe0": 4.726, "dielectric_dependent_pbe0_with_vibrations": 4.636}, "cations": {"Sr": {"anions_around": 5.667, "median_bond_angstrom": 2.544}, "Zr": {"anions_around": 5.0, "median_bond_angstrom": 2.038}}, "largest_force_left_ev_angstrom": 0.024, "structure_from_learned_potential": {"lattice_angstrom": [[12.286, 0.0, 0.0], [0.0, 12.286, 0.0], [0.0, 0.0, 12.286]], "sites_fractional": [["Sr", 0.761, 0.6717, 0.563], ["Sr", 0.3026, 0.5737, 0.2377], ["O", 0.5016, 0.8137, 0.9055], ["Sr", 0.9022, 0.8619, 0.7529], ["Sr", 0.9504, 0.2393, 0.7551], ["O", 0.1792, 0.3074, 0.0243], ["Sr", 0.6623, 0.9267, 0.485], ["Sr", 0.7837, 0.6437, 0.9344], ["O", 0.7952, 0.2537, 0.8913], ["O", 0.0413, 0.0172, 0.5352], ["Sr", 0.2005, 0.9419, 0.6672], ["O", 0.5257, 0.2749, 0.0365], ["Zr", 0.9031, 0.3327, 0.0227], ["Sr", 0.3204, 0.022, 0.2101], ["O", 0.351, 0.3676, 0.1953], ["O", 0.6459, 0.4779, 0.8958], ["O", 0.2644, 0.7061, 0.9272], ["Sr", 0.0684, 0.7689, 0.9643], ["O", 0.5772, 0.2533, 0.8076], ["O", 0.9585, 0.3596, 0.1786], ["Sr", 0.2788, 0.7659, 0.4522], ["Sr", 0.8344, 0.8282, 0.1489], ["Zr", 0.9806, 0.8866, 0.4631], ["O", 0.3287, 0.1324, 0.0544], ["O", 0.6703, 0.7514, 0.0651], ["O", 0.5982, 0.7703, 0.5706], ["O", 0.3003, 0.7858, 0.2546], ["O", 0.9908, 0.7082, 0.1613], ["Sr", 0.6947, 0.1237, 0.7325], ["O", 0.7228, 0.9834, 0.1051], ["Sr", 0.0319, 0.6377, 0.6477], ["O", 0.524, 0.944, 0.3585], ["Sr", 0.4694, 0.1098, 0.9249], ["O", 0.7421, 0.3429, 0.0894], ["Sr", 0.7827, 0.3333, 0.29], ["Sr", 0.8036, 0.4507, 0.7265], ["Sr", 0.2564, 0.4513, 0.5727], ["Sr", 0.1192, 0.8451, 0.2233], ["O", 0.9005, 0.523, 0.0393], ["Sr", 0.4003, 0.3244, 0.3846], ["O", 0.7936, 0.2669, 0.6305], ["O", 0.8447, 0.8618, 0.5453], ["Sr", 0.4565, 0.4238, 0.7968], ["Sr", 0.159, 0.1392, 0.4316], ["Sr", 0.8309, 0.0473, 0.9516], ["Sr", 0.4937, 0.5979, 0.5728], ["O", 0.1865, 0.553, 0.7318], ["O", 0.2831, 0.9684, 0.4431], ["O", 0.359, 0.4624, 0.9696], ["O", 0.1049, 0.7909, 0.7616], ["O", 0.9633, 0.2509, 0.4083], ["O", 0.4202, 0.6156, 0.7585], ["O", 0.9487, 0.1727, 0.046], ["O", 0.1319, 0.5186, 0.1471], ["O", 0.4749, 0.6091, 0.1638], ["O", 0.3298, 0.1762, 0.5178], ["Sr", 0.6236, 0.338, 0.5395], ["Sr", 0.4945, 0.7872, 0.2301], ["O", 0.0788, 0.7633, 0.4831], ["O", 0.6429, 0.9971, 0.8759], ["Sr", 0.4939, 0.8703, 0.7185], ["O", 0.8833, 0.0568, 0.7556], ["O", 0.3362, 0.5763, 0.4467], ["O", 0.432, 0.1415, 0.322], ["Zr", 0.2735, 0.6848, 0.7667], ["Zr", 0.3435, 0.3065, 0.026], ["Zr", 0.9799, 0.5442, 0.1789], ["O", 0.3486, 0.0027, 0.7888], ["Zr", 0.6118, 0.8915, 0.0028], ["Zr", 0.4231, 0.0486, 0.4537], ["O", 0.9812, 0.3778, 0.885], ["O", 0.8547, 0.6521, 0.736], ["O", 0.1524, 0.9191, 0.0497], ["O", 0.9944, 0.4455, 0.5937], ["O", 0.3528, 0.2653, 0.862], ["O", 0.3194, 0.791, 0.6471], ["O", 0.4363, 0.3814, 0.6019], ["Sr", 0.3274, 0.8928, 0.9632], ["Sr", 0.1379, 0.1144, 0.0188], ["O", 0.8804, 0.8367, 0.9487], ["O", 0.1647, 0.3713, 0.4149], ["Zr", 0.6531, 0.3224, 0.9421], ["O", 0.4854, 0.9453, 0.0941], ["Sr", 0.4666, 0.6293, 0.969], ["O", 0.9482, 0.9214, 0.3084], ["Sr", 0.546, 0.4321, 0.1712], ["Sr", 0.1557, 0.4757, 0.9359], ["Sr", 0.4019, 0.1859, 0.6923], ["Sr", 0.1522, 0.3203, 0.2128], ["O", 0.6729, 0.509, 0.5986], ["O", 0.1371, 0.1136, 0.2386], ["O", 0.7602, 0.1348, 0.3472], ["O", 0.5392, 0.051, 0.5852], ["Sr", 0.9358, 0.1139, 0.238], ["Zr", 0.0083, 0.4014, 0.4416], ["O", 0.9302, 0.5067, 0.3426], ["Sr", 0.6048, 0.0904, 0.2288], ["Sr", 0.8621, 0.1304, 0.5146], ["O", 0.597, 0.3671, 0.3468]]}, "structure_after_r2scan": {"lattice_angstrom": [[12.657, -0.25, 0.192], [-0.25, 11.925, 0.463], [0.192, 0.463, 12.166]], "sites_fractional": [["Sr", 0.7504, 0.6863, 0.5792], ["Sr", 0.2833, 0.5707, 0.2417], ["O", 0.4985, 0.8373, 0.9166], ["Sr", 0.9216, 0.8713, 0.7435], ["Sr", 0.9574, 0.2715, 0.7448], ["O", 0.1956, 0.2996, 0.0248], ["Sr", 0.665, 0.954, 0.4723], ["Sr", 0.7803, 0.6456, 0.9374], ["O", 0.8025, 0.2745, 0.8844], ["O", 0.0448, 0.9972, 0.5351], ["Sr", 0.2104, 0.9506, 0.6599], ["O", 0.5278, 0.2506, 0.0498], ["Zr", 0.9057, 0.3295, 0.0181], ["Sr", 0.3305, 0.0171, 0.2211], ["O", 0.3473, 0.3542, 0.1944], ["O", 0.6451, 0.4741, 0.9227], ["O", 0.2611, 0.6985, 0.926], ["Sr", 0.0639, 0.7521, 0.9616], ["O", 0.5933, 0.2683, 0.8079], ["O", 0.9577, 0.344, 0.1776], ["Sr", 0.2507, 0.766, 0.4505], ["Sr", 0.8316, 0.8174, 0.1484], ["Zr", 0.9714, 0.8751, 0.4625], ["O", 0.3269, 0.1104, 0.0464], ["O", 0.6691, 0.7471, 0.0645], ["O", 0.5996, 0.7866, 0.5769], ["O", 0.2848, 0.7985, 0.2475], ["O", 0.9854, 0.7028, 0.159], ["Sr", 0.6999, 0.137, 0.7306], ["O", 0.7286, 0.9799, 0.1116], ["Sr", 0.0288, 0.6123, 0.6675], ["O", 0.5129, 0.9418, 0.3695], ["Sr", 0.4716, 0.1013, 0.9197], ["O", 0.7454, 0.2993, 0.0988], ["Sr", 0.7785, 0.3335, 0.2924], ["Sr", 0.7661, 0.4455, 0.7409], ["Sr", 0.2541, 0.4492, 0.5675], ["Sr", 0.1066, 0.8559, 0.2139], ["O", 0.885, 0.5155, 0.0464], ["Sr", 0.402, 0.3288, 0.3842], ["O", 0.7974, 0.2887, 0.614], ["O", 0.8378, 0.8779, 0.5493], ["Sr", 0.4722, 0.4333, 0.7932], ["Sr", 0.1618, 0.1251, 0.423], ["Sr", 0.8392, 0.0445, 0.945], ["Sr", 0.4827, 0.6201, 0.5703], ["O", 0.2012, 0.5501, 0.7267], ["O", 0.2819, 0.9679, 0.4374], ["O", 0.3835, 0.4551, 0.9725], ["O", 0.1129, 0.7806, 0.7548], ["O", 0.9934, 0.2353, 0.4113], ["O", 0.4232, 0.6386, 0.7626], ["O", 0.9535, 0.168, 0.0375], ["O", 0.1255, 0.5175, 0.1317], ["O", 0.4538, 0.6137, 0.1671], ["O", 0.3199, 0.1702, 0.5217], ["Sr", 0.6186, 0.3518, 0.5349], ["Sr", 0.4759, 0.7813, 0.2529], ["O", 0.0508, 0.7388, 0.4908], ["O", 0.6535, 0.0159, 0.8898], ["Sr", 0.4899, 0.8707, 0.718], ["O", 0.8882, 0.0735, 0.7408], ["O", 0.3377, 0.5937, 0.4398], ["O", 0.4412, 0.1491, 0.3247], ["Zr", 0.2722, 0.6918, 0.762], ["Zr", 0.3523, 0.292, 0.0285], ["Zr", 0.9771, 0.534, 0.1748], ["O", 0.3469, 0.9994, 0.7871], ["Zr", 0.6122, 0.8972, 0.0163], ["Zr", 0.4227, 0.0473, 0.4576], ["O", 0.9998, 0.3904, 0.8896], ["O", 0.8509, 0.6446, 0.7404], ["O", 0.1386, 0.9091, 0.0297], ["O", 0.0348, 0.4184, 0.595], ["O", 0.3682, 0.2653, 0.8611], ["O", 0.3219, 0.8004, 0.6318], ["O", 0.4326, 0.3867, 0.5958], ["Sr", 0.3199, 0.8908, 0.976], ["Sr", 0.1376, 0.109, 0.0171], ["O", 0.8855, 0.8353, 0.9402], ["O", 0.1708, 0.4, 0.3904], ["Zr", 0.6565, 0.3105, 0.9573], ["O", 0.4949, 0.9498, 0.1127], ["Sr", 0.4602, 0.6411, 0.9682], ["O", 0.9377, 0.9107, 0.3064], ["Sr", 0.5334, 0.4413, 0.1588], ["Sr", 0.1792, 0.4755, 0.9361], ["Sr", 0.4029, 0.1908, 0.6881], ["Sr", 0.1492, 0.3129, 0.2076], ["O", 0.6458, 0.5195, 0.6178], ["O", 0.1327, 0.0909, 0.231], ["O", 0.7626, 0.1301, 0.3612], ["O", 0.5361, 0.0651, 0.5832], ["Sr", 0.9283, 0.1143, 0.2375], ["Zr", 0.0207, 0.3943, 0.438], ["O", 0.9281, 0.4916, 0.3413], ["Sr", 0.6076, 0.1059, 0.213], ["Sr", 0.8746, 0.1255, 0.5296], ["O", 0.5969, 0.3789, 0.3391]]}, "run_times": ["r²SCAN and HSE06 on the channel's crystal in our DFT code (4 atoms): 11 s on 16 vCPUs (Intel Xeon).", "melt, quench and vibrations of the glass with PET-MAD, 6 runs (99 atoms): 1,773 to 1,857 s each on 4 vCPUs (AMD EPYC).", "r²SCAN relaxation of the glass in our DFT code, 6 runs (99 atoms): 308 to 1,218 s each on 16 vCPUs (AMD EPYC, Intel Xeon).", "levels of the glass in our DFT code, once with HSE06 and twice with dielectric-dependent PBE0, 6 runs (99 atoms): 259 to 737 s each on 16 vCPUs (AMD EPYC, Intel Xeon).", "melt and quench of the insulator on the channel with PET-MAD, 10 runs (287 atoms): 1,394 to 1,712 s each on 16 vCPUs (AMD EPYC).", "r²SCAN relaxation of the stack in our DFT code, 10 runs (377 atoms): 481 to 1,239 s each on 16 vCPUs (AMD EPYC, Intel Xeon)."]}